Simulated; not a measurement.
{"formula": "Cs3BaMg2Br9", "space_group": "P-3m1", "property": "Bader charges", "method": {"name": "r²SCAN+rVV10, with Bader's analysis of the density", "program": "our DFT code", "known_error": "In our tests on over 100 crystals, our DFT code's and VASP's mean charges of an element differed by 0.01 e in the median, and by about 0.3 e at most, in perchlorates, where our DFT code's match a calculation with all the electrons."}, "notes": ["A Bader charge is not an oxidation state: in a salt it's usually smaller, and in an alloy it also counts how the atoms share the space.", "Our own script averages the atoms' charges, and gives any maximum of the density on a bond between two like atoms of a non-metal or metalloid to those atoms.", "The remaining notes are on the crystal's structure and ground state.", "The gap of a halide in r²SCAN+rVV10 is typically 25 to 35% too narrow, by our tests."], "structure": {"cell": {"a": 7.848, "c": 9.94}, "sites": [["Cs", "1a", 0, 0, 0], ["Cs", "2d", "1/3", "2/3", 0.3115], ["Ba", "1b", 0, 0, 0.5], ["Mg", "2d", "1/3", "2/3", 0.8496], ["Br", "3e", 0.5, 0, 0], ["Br", "6i", 0.1771, 0.8229, 0.6939]], "relaxed_in": "r²SCAN+rVV10", "starting_structure": "a calculated one from the Alexandria database"}, "values": {"mean_charges_e": {"Cs": 0.87, "Ba": 1.52, "Mg": 1.72, "Br": -0.84}, "mean_basin_volumes_Å3": {"Cs": 40.8, "Ba": 26.3, "Mg": 6.0, "Br": 40.8}}, "ground_state": {"method": "r²SCAN+rVV10", "program": "our DFT code", "energy_above_hull_meV_per_atom": 58, "magnetic_order": "none"}, "run_times": {"this_property": ["Our DFT code, r²SCAN+rVV10 single point with Bader charges (15 atoms, 100 k-points): 14 s on 16 vCPUs (Intel Xeon)."]}}